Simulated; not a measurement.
{"formula": "ErPtBi", "space_group": "F-43m", "property": "plasma frequency and Fermi velocity", "method": {"name": "r²SCAN", "program": "Our DFT code and BoltzTraP2 26.3.1", "known_error": "In our tests on 28 metals, its plasma frequencies missed the measured ones by 13% in the median and were mostly too high, most of all in the magnets Fe and FeSn, at 1.7 and 2.6 times the measured."}, "notes": ["The remaining notes are on the crystal's structure and ground state.", "Er is calculated as trivalent, with its 4f electrons held in the core, so their moment and levels are left out. Its PAW file is pslibrary's, regenerated with an added f projector that was set by agreement with VASP.", "The ground state's values with spin–orbit coupling are our DFT code's without it, plus the changes that VASP finds in r²SCAN, since our DFT code can't add it with our PAW files that hold 4f electrons in the core."], "caution": "Some of these results are doubtful; see the notes after them.", "structure": {"cell": {"a": 6.652}, "sites": [["Er", "4a", 0, 0, 0], ["Pt", "4c", 0.25, 0.25, 0.25], ["Bi", "4b", 0.5, 0.5, 0.5]], "relaxed_in": "r²SCAN", "starting_structure": "a calculated one from the Materials Project"}, "values": {"plasma_frequency_eV": null, "rms_fermi_velocity_1e5_m_per_s": null, "resistivity_times_mean_free_path_1e-16_ohm_m2": null}, "ground_state": {"method": "r²SCAN", "program": "our DFT code", "energy_above_hull_meV_per_atom": 0, "magnetic_order_without_4f_moments": "none"}, "notes_on_the_results": {"notes": ["BoltzTraP2 interpolated the bands from 1540 irreducible k-points. The sums over the Fermi surface are at 300 K, without spin–orbit coupling. The plasma frequency is Drude's, unscreened. All electrons are taken to have one mean free path λ, which isn't calculated. Correlations that make electrons heavier are left out. The figures below failed a check, so they are only a guide, and aren't given as values.", "The plasma frequency is 0.37 eV in all directions. The root-mean-square velocity is 3.03 × 10⁵ m/s.", "The resistivity times λ is 1200 × 10⁻¹⁶ Ω m² in all directions. A product of over 999 isn't given as a value, since it is only rough, and the k-mesh's noise can make it far too low.", "With under 0.02 states per eV and atom at the Fermi level the sums are unsure, since the k-meshes may miss or misjudge such small pockets of carriers. The valence and conduction bands overlap by next to nothing, if at all, so the number of carriers depends strongly on the temperature.", "The remaining notes are on the crystal's structure and ground state.", "The ground state's bands, in r²SCAN, touch or overlap only slightly, and that functional can close a real gap."]}, "run_times": {"this_property": ["Our DFT code, r²SCAN single point with band energies, 8 runs (3 atoms, 9×9×9 k-mesh): from 6 s (bands at 45 k-points) to 18 s (bands at 624 k-points) on 4 vCPUs, summing to 82 s.", "Our DFT code, r²SCAN single point with band energies (3 atoms, 9×9×9 k-mesh, bands at 1,540 k-points): 13 s on 16 vCPUs (AMD EPYC).", "BoltzTraP2, band interpolation and Boltzmann transport, 5 runs (3 atoms, 3 bands): from 4 s (45 irreducible k-points) to 36 s (1,540 irreducible k-points) on 4 vCPUs (AMD EPYC), summing to 60 s.", "Together these used 13 vCPU-minutes."]}}